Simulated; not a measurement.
{"formula": "Lu2Ni12P7", "space_group": "P-6", "property": "Bader charges", "method": {"name": "r²SCAN, with Bader's analysis of the density", "program": "our DFT code", "known_error": "In our tests on over 100 crystals, our DFT code's and VASP's mean charges of an element differed by 0.01 e in the median, and by about 0.3 e at most, in perchlorates, where our DFT code's match a calculation with all the electrons."}, "notes": ["Sites are numbered by element in the order of the structure's list, and are given only where an element's atoms differ by 0.05 e or more.", "A Bader charge is not an oxidation state: in a salt it's usually smaller, and in an alloy it also counts how the atoms share the space.", "Our own script averages the atoms' charges, and gives any maximum of the density on a bond between two like atoms of a non-metal or metalloid to those atoms.", "Electrons between the atoms, as in an electride, count as an atom's unless the density has a maximum there."], "structure": {"cell": {"a": 8.949, "c": 3.627}, "sites": [["Lu", "1a", 0, 0, 0], ["Lu", "1d", "1/3", "2/3", 0.5], ["Ni", "3j", 0.1008, 0.3954, 0], ["Ni", "3j", 0.3916, 0.2114, 0], ["Ni", "3k", 0.0489, 0.7657, 0.5], ["Ni", "3k", 0.5444, 0.1178, 0.5], ["P", "1e", "2/3", "1/3", 0], ["P", "3j", 0.0761, 0.6283, 0], ["P", "3k", 0.2597, 0.0394, 0.5]], "relaxed_in": "r²SCAN", "starting_structure": "a calculated one from the Materials Project"}, "values": {"mean_charges_e": {"Lu": 1.7, "Ni": 0.1, "P": -0.66}, "charges_of_unlike_sites_e": {"Ni1": 0.0, "Ni2": 0.08, "Ni3": 0.0, "Ni4": 0.32, "P1": -0.38, "P2": -0.69, "P3": -0.72}, "mean_basin_volumes_Å3": {"Lu": 12.9, "Ni": 10.5, "P": 14.3}}, "ground_state": {"method": "r²SCAN", "program": "our DFT code", "energy_above_hull_meV_per_atom": 0, "magnetic_order": "none"}, "run_times": {"this_property": ["Our DFT code, r²SCAN single point with Bader charges (21 atoms, 504 k-points): 62 s on 16 vCPUs (AMD EPYC)."]}}